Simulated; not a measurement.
{"formula": "Ca2InTaO6", "space_group": "C2/m", "property": "spin–orbit splittings at the band edges", "method": {"name": "r²SCAN with spin–orbit coupling", "program": "dft", "known_error": "In our tests on 11 semiconductors with no atom heavier than tellurium, r²SCAN's split-off energies were typically 5% under the measured ones (in Carrier and Wei, arXiv:cond-mat/0403409), while its gaps are usually too narrow, and its spin splittings have had only one test against measurement (Sakano et al., arXiv:1205.3005)."}, "notes": ["The bands, and so the gap, were made self-consistent with spin–orbit coupling, with no atom moved.", "The crystal has an inversion, which with time reversal keeps every level twofold, so no band's spins are split.", "Coordinates of k are in the reciprocal axes of the conventional cell.", "The remaining notes are on the crystal's structure and ground state.", "In a wide-gap oxide of Ti, V, Nb, Ta, Mo or W, the gap in r²SCAN is typically 0 to 15% below the measured edge of absorption, by our tests."], "caution": "The crystal's structure or ground state is in some doubt; see the notes after the results.", "structure": {"cell": {"a": 9.694, "b": 5.67, "c": 5.616, "beta": 124.88}, "sites": [["Ca", "4i", 0.2491, 0, 0.7252], ["In", "2a", 0, 0, 0], ["Ta", "2d", 0, 0.5, 0.5], ["O", "4i", 0.2637, 0, 0.1507], ["O", "8j", 0.0631, 0.2573, 0.3244]], "relaxed_in": "r²SCAN", "starting_structure": "a calculated one from the Alexandria database"}, "values": {"r²SCAN_gap_without_the_coupling_eV": 4.35, "r²SCAN_gap_with_the_coupling_eV": 4.34, "valence_top_at": "near k = (0.29, 0, −0.29)", "conduction_bottom_at": "zone-boundary point k = (1, 0, 0)", "valence_spin_splitting_meV": 0, "valence_spin_splitting_coefficient_α_eV_Å": 0, "conduction_spin_splitting_meV": 0, "conduction_spin_splitting_coefficient_α_eV_Å": 0}, "ground_state": {"method": "r²SCAN", "program": "dft", "energy_above_hull_meV_per_atom": 30, "magnetic_order": "none"}, "notes_on_the_results": {"notes": ["Without the coupling, neither edge is a threefold level that lies clear of the other bands, so no split-off energy is given.", "The remaining notes are on the crystal's structure and ground state.", "The crystal lies 30 meV per atom above another structure of this formula, one from the Materials Project in space group P2_1/c."]}, "run_times": {"this_property": ["r²SCAN+SOC single point with band energies (10 atoms, 4×4×4 k-mesh, with a search for the band edges over many further k-points): 8 s on 16 vCPUs (AMD EPYC)."]}}